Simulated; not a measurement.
{"formula": "Ti3CuAl3Ge2", "space_group": "P-62m", "property": "Bader charges", "method": {"name": "r²SCAN, with Bader's analysis of the density", "program": "our DFT code", "known_error": "In our tests on over 100 crystals, our DFT code's and VASP's mean charges of an element differed by 0.01 e in the median, and by about 0.3 e at most, in perchlorates, where our DFT code's match a calculation with all the electrons."}, "notes": ["A Bader charge is not an oxidation state: in a salt it's usually smaller, and in an alloy it also counts how the atoms share the space.", "Our own script averages the atoms' charges, and gives any maximum of the density on a bond between two like atoms of a non-metal or metalloid to those atoms.", "Electrons between the atoms, as in an electride, count as an atom's unless the density has a maximum there."], "structure": {"cell": {"a": 6.608, "c": 3.613}, "sites": [["Ti", "3f", 0.3922, 0, 0], ["Cu", "1a", 0, 0, 0], ["Al", "3g", 0.7522, 0, 0.5], ["Ge", "2d", "1/3", "2/3", 0.5]], "relaxed_in": "r²SCAN", "starting_structure": "a calculated one from the Alexandria database"}, "values": {"mean_charges_e": {"Ti": 1.23, "Cu": -3.06, "Al": 1.39, "Ge": -2.4}, "mean_basin_volumes_Å3": {"Ti": 11.4, "Cu": 23.9, "Al": 8.9, "Ge": 26.0}}, "ground_state": {"method": "r²SCAN", "program": "our DFT code", "energy_above_hull_meV_per_atom": 62, "magnetic_order": "none"}, "run_times": {"this_property": ["Our DFT code, r²SCAN single point with Bader charges (9 atoms, 896 k-points): 61 s on 4 vCPUs (Intel Xeon)."]}}